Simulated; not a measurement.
{"formula": "Y6Bi2AsTe3", "space_group": "C2/m", "property": "relaxed structure and formation energy", "method": {"name": "r²SCAN+rVV10", "program": "our DFT code"}, "notes": ["A learned potential took the relaxation's first steps, and DFT finished it. No distortion of lower symmetry was looked for, except any that an order of spins or orbitals brings, so the crystal may be unstable against one.", "The values with spin–orbit coupling rest on a further run, with no atom moved. All the others leave it out. In our tests on six compounds, our DFT code and VASP differed by 0.01 eV per atom on average in the coupling's effect on the formation energy.", "The hull is built from a list of measured and predicted phases of these elements, in the same method. Most of those were relaxed by a learned potential and then loosely by DFT, which in a few left the potential's cell as it was.", "In our tests the cohesive energies of 22 transition metals missed by 0.4 eV per atom on average, and a compound carries its elements' errors in proportion.", "Without spin–orbit coupling, which lowers free atoms of Tl, Pb, Bi and Po, the cohesive energy is too high.", "The states at the Fermi level are averaged over about 0.1 eV.", "A label such as Y1 counts that element's sites, in the structure's order.", "The formation energy is relative to hcp Y (ferromagnetic in r²SCAN+rVV10, unlike the real metal; the moments lower that metal by about 40 meV per Y atom), rhombohedral Bi, grey As and trigonal Te.", "Our list of phases has no other structure of this formula, so none was compared."], "structure": {"cell": {"a": 19.005, "b": 4.32, "c": 8.717, "beta": 103.19}, "sites": [["Y", "4i", 0.1523, 0, 0.0772], ["Y", "4i", 0.1649, 0, 0.5814], ["Y", "4i", 0.4992, 0, 0.221], ["Bi", "4i", 0.333, 0, 0.6666], ["As", "2a", 0, 0, 0], ["Te", "2c", 0, 0, 0.5], ["Te", "4i", 0.3293, 0, 0.1635]], "relaxed_in": "r²SCAN+rVV10", "before_relaxation": {"source": "a calculated one from the Alexandria database", "space_group": "C2/m", "cell": {"a": 19.135, "b": 4.345, "c": 8.771, "beta": 103.18}, "sites": [["Y", "4i", 0.152, 0, 0.0768], ["Y", "4i", 0.1642, 0, 0.5824], ["Y", "4i", 0.4991, 0, 0.2212], ["Bi", "4i", 0.3327, 0, 0.6661], ["As", "2a", 0, 0, 0], ["Te", "2c", 0, 0, 0.5], ["Te", "4i", 0.3293, 0, 0.1627]]}}, "values": {"formation_energy_eV_per_atom": -1.493, "energy_above_hull_meV_per_atom": 18, "cohesive_energy_eV_per_atom": 4.97, "band_gap_eV": 0.0, "states_at_fermi_level_per_eV_per_atom": 0.35, "unenhanced_sommerfeld_coefficient_mJ_per_K2_per_mol_of_atoms": 0.82, "density_g_per_cm3": 6.72, "volume_Å3_per_atom": 29.03, "magnetic_order": "none", "formation_energy_with_spin_orbit_eV_per_atom": -1.481, "band_gap_with_spin_orbit_eV": 0.0, "states_at_fermi_level_with_spin_orbit_per_eV_per_atom": 0.35, "dimensions_of_bonding": 3, "is_polar": false, "nearest_neighbours_Å": {"Y–As": 2.82, "Y–Te": 3.05, "Y–Bi": 3.06}, "neighbours": {"Y1": "1 As at 2.82 Å, 2 Bi at 3.07 Å and 3 Te (2 at 3.09 and 1 at 3.28 Å) [YAsTe₃, with angles of 83, 89, 96 and 179°]", "Y2": "3 Te (1 at 3.05 and 2 at 3.08 Å) and 3 Bi (2 at 3.06 and 1 at 3.11 Å)", "Y3": "2 As at 2.90 Å, 1 Bi at 3.12 Å and 3 Te (1 at 3.15 and 2 at 3.25 Å)", "Bi": "6 Y at 3.06 to 3.12 Å [octahedron, angles 82 to 95°]", "As": "6 Y (2 at 2.82 and 4 at 2.90 Å) [AsY₆ octahedron, angles 84 to 96°]", "Te1": "6 Y (2 at 3.05 and 4 at 3.25 Å) [TeY₆ octahedron, angles 83 to 97°]", "Te2": "6 Y at 3.08 to 3.28 Å [TeY₆ octahedron, angles 81 to 97°]"}, "shortest_distances_of_other_pairs_Å": {"Y–Y": 3.86}, "lowest_mixture_of_other_formulas": [{"formula": "Y4Bi3Te", "space_group": "I4/mmm", "share_of_atoms": 0.444, "formation_energy_eV_per_atom": -1.272, "structure_is_from": "Alexandria"}, {"formula": "Y2AsTe", "space_group": "P6_3/mmc", "share_of_atoms": 0.333, "formation_energy_eV_per_atom": -1.787, "structure_is_by_analogy": true}, {"formula": "YTe", "space_group": "P6_3/mmc", "share_of_atoms": 0.222, "formation_energy_eV_per_atom": -1.578, "structure_is_by_analogy": true}], "energy_above_that_mixture_meV_per_atom": 18}, "notes_on_the_results": {"notes": ["Through its 1 As and 3 Te, Y1 shares edges with 5 Y, and corners with 10 Y (Y–As/Te–Y 89 to 180°). Through its 3 Te, Y2 shares edges with 3 Y, and corners with 9 Y (Y–Te–Y 89 to 180°). Through its 2 As and 3 Te, Y3 shares edges with 8 Y, and corners with 9 Y (Y–As/Te–Y 90 to 180°). That count leaves out Bi.", "The YTe in the mixture lies 35 meV per atom below a measured form, which is in space group Fm-3m (COD 9008769).", "No lower state came from starting with parallel spins."], "on_the_method": {"known_error": "On compounds with a large volume per atom in our tests, it missed measured formation enthalpies by 0.06 eV per atom and volumes by 1.7% on average. Its competing phases and elements may have used any of our builds. Put on one zero, their energies agreed within 0.13 meV per atom in nine of ten, but about one magnetic run in fifty ended in another state."}}, "run_times": {"relaxation_and_ground_state": ["The learned potential PET-MAD, first guess at the structure, which DFT may not use (12 atoms): 12 s on 4 vCPUs (Intel Xeon).", "Our DFT code, r²SCAN+rVV10 single point (12 atoms, 36 k-points, spin-polarised): 15 s on 4 vCPUs (AMD EPYC).", "Our DFT code, r²SCAN+rVV10 single point, 4 runs (12 atoms): from 8 s (96 k-points, light settings) to 15 s (96 k-points, spin-polarised, light settings) on 16 vCPUs (AMD EPYC), summing to 48 s.", "Our DFT code, r²SCAN+rVV10 relaxation (12 atoms, 135 k-points, 5 steps): 18 s on 16 vCPUs (AMD EPYC).", "Our DFT code, r²SCAN+rVV10 single point with band energies (12 atoms, 144 k-points, bands at 204 k-points): 30 s on 16 vCPUs (AMD EPYC).", "Our DFT code, r²SCAN+rVV10 single point with density of states (12 atoms, 64 k-points, 512-point k-mesh for the density of states): 17 s on 16 vCPUs (AMD EPYC).", "Our DFT code, r²SCAN+rVV10+SOC single point with density of states (12 atoms, 64 k-points, 512-point k-mesh for the density of states): 67 s on 16 vCPUs (AMD EPYC).", "Together these used 50 vCPU-minutes."]}}